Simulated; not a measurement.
{"series": "Competing phases: rutile TiO₂ with 4 M for Ti in 8 formula units, with its cations in a quasi-random order, stress-free", "what_changes": "M", "about": "These values are gathered from the members' own records, and the series may have further members that aren't given here. A pair of members is compared in the methods that have both. The methods disagree on it if two put it in opposite orders, each by more than any stated margin, and it's otherwise too close to tell if one is within that margin. Signs are counted likewise. A percentage is null where the mean size is within the margin. Agreement between methods doesn't show that they're right.", "quantities": [{"quantity": "the anatase phase's energy over the rutile one's, in meV per formula unit", "methods_and_checks": ["DFT in VASP at 0 K, in small ordered cells, from structures that the learned potential PET-MAD proposed. Each functional has its own relaxations, but for HSE06, which is on the r²SCAN+rVV10 structures. Of the checks against measurements that bear on such cells, r²SCAN+rVV10 passed none and missed 1, as the members' records say. A doped cell is one arrangement in one shape of cell, either of which can decide the sign of a change. Every method here puts undoped anatase, brookite and α-PbO₂-type TiO₂ below rutile, though all three are measured to lie above it."], "members": [{"member": "Ce", "note": "As the cell repeats, its added Ce atoms form an endless network of sites under 4.7 Å apart. The rutile cell is partly rebuilt, since its framework has 4 bonds that the ideal phase lacks. The anatase cell may be better seen as another phase, since in r²SCAN+rVV10 2 of its Ti's octahedra have twisted into trigonal prisms. The anatase cell is partly rebuilt, since its framework has 4 bonds that the ideal phase lacks. The anatase cell is at the edge of what counts as that phase, since in r²SCAN+rVV10, PBEsol and the LDA its bonds or its shape have changed by more than the search itself allowed.", "r²SCAN+rVV10": -133.4, "PBEsol": -141.6, "LDA": -137.9, "HSE06": -173.8}, {"member": "Ge", "note": "As the cell repeats, its added Ge atoms form an endless network of sites under 4.7 Å apart.", "r²SCAN+rVV10": 116.5, "PBEsol": 49.0, "LDA": 85.2, "HSE06": 28.6}, {"member": "Hf", "note": "As the cell repeats, its added Hf atoms form an endless network of sites under 4.7 Å apart.", "r²SCAN+rVV10": 5.3, "PBEsol": -62.5, "LDA": -36.8, "HSE06": -86.3}, {"member": "Si", "note": "As the cell repeats, its added Si atoms form an endless network of sites under 4.7 Å apart.", "r²SCAN+rVV10": 68.6, "PBEsol": 17.6, "LDA": 51.3, "HSE06": -10.6}, {"member": "Sn", "note": "As the cell repeats, its added Sn atoms form an endless network of sites under 4.7 Å apart.", "r²SCAN+rVV10": 142.2, "PBEsol": 66.4, "LDA": 102.3, "HSE06": 46.3}, {"member": "Te", "note": "As the cell repeats, its added Te atoms form an endless network of sites under 4.7 Å apart. The functionals end in different forms of the rutile cell, whose framework's bonds number 42 in r²SCAN+rVV10, 45 in PBEsol and 47 in the LDA. The anatase cell is partly rebuilt, since its framework has 1 bond that the ideal phase lacks. The functionals end in different forms of the anatase cell, whose framework's bonds number 38 in r²SCAN+rVV10, 39 in PBEsol and 42 in the LDA.", "r²SCAN+rVV10": -67.5, "PBEsol": -48.2, "LDA": -20.6, "HSE06": -120.7}, {"member": "Zr", "note": "As the cell repeats, its added Zr atoms form an endless network of sites under 4.7 Å apart.", "r²SCAN+rVV10": -11.4, "PBEsol": -78.2, "LDA": -50.9, "HSE06": -102.1}], "agreement": {"margin": 1.5, "all methods": {"on_each_member's_sign": {"agree": 5, "disagree": 2}, "on_each_pair's_order": {"agree": 19, "disagree": 2}}, "PBEsol against r²SCAN+rVV10": {"on_each_member's_sign": {"agree": 6, "disagree": 1}, "on_each_pair's_order": {"agree": 19, "disagree": 2}, "mean_difference": -45.4, "mean_absolute_difference_as_percent_of_the_mean_size": 65.4, "mean_absolute_difference_in_changes_between_members_as_percent_of_their_mean_size": 33.0}, "LDA against r²SCAN+rVV10": {"on_each_member's_sign": {"agree": 6, "disagree": 1}, "on_each_pair's_order": {"agree": 19, "disagree": 2}, "mean_difference": -18.2, "mean_absolute_difference_as_percent_of_the_mean_size": 40.6, "mean_absolute_difference_in_changes_between_members_as_percent_of_their_mean_size": 28.2}, "HSE06 against r²SCAN+rVV10": {"on_each_member's_sign": {"agree": 5, "disagree": 2}, "on_each_pair's_order": {"agree": 21, "disagree": 0}, "mean_difference": -77.0, "mean_absolute_difference_as_percent_of_the_mean_size": 98.9, "mean_absolute_difference_in_changes_between_members_as_percent_of_their_mean_size": 20.0}}}, {"quantity": "the α-PbO₂-type phase's energy over the rutile one's, in meV per formula unit", "methods_and_checks": ["DFT in VASP at 0 K, in small ordered cells, from structures that the learned potential PET-MAD proposed. Each functional has its own relaxations, but for HSE06, which is on the r²SCAN+rVV10 structures. Of the checks against measurements that bear on such cells, r²SCAN+rVV10 passed none and missed 1, as the members' records say. A doped cell is one arrangement in one shape of cell, either of which can decide the sign of a change. Every method here puts undoped anatase, brookite and α-PbO₂-type TiO₂ below rutile, though all three are measured to lie above it."], "members": [{"member": "Ce", "note": "As the cell repeats, its added Ce atoms form an endless network of sites under 4.7 Å apart. The rutile cell is partly rebuilt, since its framework has 4 bonds that the ideal phase lacks. From one start PBEsol relaxed the α-PbO₂-type cell into another structure, 28 meV per formula unit lower. The α-PbO₂-type cell is partly rebuilt, since its framework has 6 bonds that the ideal phase lacks.", "r²SCAN+rVV10": -161.3, "PBEsol": -135.5, "LDA": -167.1, "HSE06": -129.3}, {"member": "Ge", "note": "As the cell repeats, its added Ge atoms form an endless network of sites under 4.7 Å apart.", "r²SCAN+rVV10": 10.1, "PBEsol": 10.3, "LDA": 0.2, "HSE06": 29.4}, {"member": "Hf", "note": "As the cell repeats, its added Hf atoms form an endless network of sites under 4.7 Å apart.", "r²SCAN+rVV10": -66.9, "PBEsol": -59.7, "HSE06": -41.2}, {"member": "Si", "note": "As the cell repeats, its added Si atoms form an endless network of sites under 4.7 Å apart.", "r²SCAN+rVV10": 2.4, "PBEsol": 5.3, "LDA": -6.8, "HSE06": 24.1}, {"member": "Sn", "note": "As the cell repeats, its added Sn atoms form an endless network of sites under 4.7 Å apart.", "r²SCAN+rVV10": -16.5, "PBEsol": -14.3, "LDA": -23.4, "HSE06": 2.6}, {"member": "Te", "note": "As the cell repeats, its added Te atoms form an endless network of sites under 4.7 Å apart. The functionals end in different forms of the rutile cell, whose framework's bonds number 42 in r²SCAN+rVV10, 45 in PBEsol and 47 in the LDA. The functionals end in different forms of the α-PbO₂-type cell, whose framework's bonds number 40 in r²SCAN+rVV10, 41 in PBEsol and 45 in the LDA.", "r²SCAN+rVV10": -113.7, "PBEsol": -101.6, "LDA": -101.6, "HSE06": -128.4}, {"member": "Zr", "note": "As the cell repeats, its added Zr atoms form an endless network of sites under 4.7 Å apart. The α-PbO₂-type cell ends in another form in r²SCAN+rVV10 than in PBEsol and the LDA, so their values are for different structures, in which some distances differ by about 0.7 Å or more, even at one volume. The α-PbO₂-type cell is partly rebuilt, since in r²SCAN+rVV10 its framework has 4 bonds that the ideal phase lacks. The α-PbO₂-type cell is partly rebuilt, since in PBEsol and the LDA its framework has 6 bonds that the ideal phase lacks.", "r²SCAN+rVV10": -113.0, "PBEsol": -113.9, "LDA": -161.1, "HSE06": -60.9}], "agreement": {"margin": 1.5, "all methods": {"on_each_member's_sign": {"agree": 4, "disagree": 2, "too_close_to_tell": 1}, "on_each_pair's_order": {"agree": 19, "disagree": 1, "too_close_to_tell": 1}}, "PBEsol against r²SCAN+rVV10": {"on_each_member's_sign": {"agree": 7, "disagree": 0}, "on_each_pair's_order": {"agree": 20, "disagree": 0, "too_close_to_tell": 1}, "mean_difference": 7.07, "mean_absolute_difference_as_percent_of_the_mean_size": 10.6, "mean_absolute_difference_in_changes_between_members_as_percent_of_their_mean_size": 12.9}, "HSE06 against r²SCAN+rVV10": {"on_each_member's_sign": {"agree": 6, "disagree": 1}, "on_each_pair's_order": {"agree": 19, "disagree": 0, "too_close_to_tell": 2}, "mean_difference": 22.2, "mean_absolute_difference_as_percent_of_the_mean_size": 38.1, "mean_absolute_difference_in_changes_between_members_as_percent_of_their_mean_size": 27.6}, "LDA against r²SCAN+rVV10": {"on_each_member's_sign": {"agree": 4, "disagree": 1, "too_close_to_tell": 1}, "on_each_pair's_order": {"agree": 14, "disagree": 0, "too_close_to_tell": 1}, "mean_difference": -11.3, "mean_absolute_difference_as_percent_of_the_mean_size": 22.1, "mean_absolute_difference_in_changes_between_members_as_percent_of_their_mean_size": 24.2}}}, {"quantity": "the brookite phase's energy over the rutile one's, in meV per formula unit", "methods_and_checks": ["DFT in VASP at 0 K, in small ordered cells, from structures that the learned potential PET-MAD proposed. Each functional has its own relaxations, but for HSE06, which is on the r²SCAN+rVV10 structures. Of the checks against measurements that bear on such cells, r²SCAN+rVV10 passed none and missed 1, as the members' records say. A doped cell is one arrangement in one shape of cell, either of which can decide the sign of a change. Every method here puts undoped anatase, brookite and α-PbO₂-type TiO₂ below rutile, though all three are measured to lie above it."], "members": [{"member": "Ce", "note": "As the cell repeats, its added Ce atoms form an endless network of sites under 4.7 Å apart. The rutile cell is partly rebuilt, since its framework has 4 bonds that the ideal phase lacks. The brookite cell is partly rebuilt, since its framework has 4 bonds that the ideal phase lacks.", "r²SCAN+rVV10": -93.5, "PBEsol": -99.9, "LDA": -100.0, "HSE06": -115.1}, {"member": "Ge", "note": "As the cell repeats, its added Ge atoms form an endless network of sites under 4.7 Å apart.", "r²SCAN+rVV10": 62.6, "PBEsol": 35.2, "LDA": 47.4, "HSE06": 38.2}, {"member": "Hf", "note": "As the cell repeats, its added Hf atoms form an endless network of sites under 4.7 Å apart.", "r²SCAN+rVV10": -17.6, "PBEsol": -45.3, "LDA": -41.3, "HSE06": -43.4}, {"member": "Si", "note": "As the cell repeats, its added Si atoms form an endless network of sites under 4.7 Å apart.", "r²SCAN+rVV10": 13.1, "PBEsol": -6.3, "LDA": 2.7, "HSE06": -7.3}, {"member": "Sn", "note": "As the cell repeats, its added Sn atoms form an endless network of sites under 4.7 Å apart.", "r²SCAN+rVV10": 83.3, "PBEsol": 53.0, "LDA": 65.3, "HSE06": 55.8}, {"member": "Te", "note": "As the cell repeats, its added Te atoms form an endless network of sites under 4.7 Å apart. The functionals end in different forms of the rutile cell, whose framework's bonds number 42 in r²SCAN+rVV10, 45 in PBEsol and 47 in the LDA.", "r²SCAN+rVV10": -178.8, "PBEsol": -143.1, "LDA": -138.7, "HSE06": -201.5}, {"member": "Zr", "note": "As the cell repeats, its added Zr atoms form an endless network of sites under 4.7 Å apart. The brookite cell is partly rebuilt, since its framework has 3 bonds that the ideal phase lacks.", "r²SCAN+rVV10": -58.4, "PBEsol": -79.5, "LDA": -97.0, "HSE06": -51.8}], "agreement": {"margin": 1.5, "all methods": {"on_each_member's_sign": {"agree": 6, "disagree": 1}, "on_each_pair's_order": {"agree": 21, "disagree": 0}}, "PBEsol against r²SCAN+rVV10": {"on_each_member's_sign": {"agree": 6, "disagree": 1}, "on_each_pair's_order": {"agree": 21, "disagree": 0}, "mean_difference": -13.8, "mean_absolute_difference_as_percent_of_the_mean_size": 33.1, "mean_absolute_difference_in_changes_between_members_as_percent_of_their_mean_size": 21.2}, "LDA against r²SCAN+rVV10": {"on_each_member's_sign": {"agree": 7, "disagree": 0}, "on_each_pair's_order": {"agree": 21, "disagree": 0}, "mean_difference": -10.3, "mean_absolute_difference_as_percent_of_the_mean_size": 30.1, "mean_absolute_difference_in_changes_between_members_as_percent_of_their_mean_size": 23.8}, "HSE06 against r²SCAN+rVV10": {"on_each_member's_sign": {"agree": 6, "disagree": 1}, "on_each_pair's_order": {"agree": 21, "disagree": 0}, "mean_difference": -19.4, "mean_absolute_difference_as_percent_of_the_mean_size": 29.4, "mean_absolute_difference_in_changes_between_members_as_percent_of_their_mean_size": 9.9}}}, {"quantity": "its energy over the compounds into which it could split, in meV per formula unit", "methods_and_checks": ["DFT in VASP at 0 K, in small ordered cells, from structures that the learned potential PET-MAD proposed. Each functional has its own relaxations, but for HSE06, which is on the r²SCAN+rVV10 structures. For such cells it has no check against measurements. A doped cell is one arrangement in one shape of cell, either of which can decide the sign of a change."], "members": [{"member": "Ge", "note": "As the cell repeats, its added Ge atoms form an endless network of sites under 4.7 Å apart.", "r²SCAN+rVV10": 71.1, "PBEsol": 62.2, "LDA": 68.6, "HSE06": 72.5}, {"member": "Sn", "note": "As the cell repeats, its added Sn atoms form an endless network of sites under 4.7 Å apart.", "r²SCAN+rVV10": 82.2, "PBEsol": 84.3, "LDA": 91.5, "HSE06": 81.2}], "agreement": {"margin": 1.5, "all methods": {"on_each_member's_sign": {"agree": 2, "disagree": 0}, "on_each_pair's_order": {"agree": 1, "disagree": 0}}, "PBEsol against r²SCAN+rVV10": {"on_each_member's_sign": {"agree": 2, "disagree": 0}, "on_each_pair's_order": {"agree": 1, "disagree": 0}, "mean_difference": -3.4, "mean_absolute_difference_as_percent_of_the_mean_size": 7.2, "mean_absolute_difference_in_changes_between_members_as_percent_of_their_mean_size": 99.1}, "LDA against r²SCAN+rVV10": {"on_each_member's_sign": {"agree": 2, "disagree": 0}, "on_each_pair's_order": {"agree": 1, "disagree": 0}, "mean_difference": 3.4, "mean_absolute_difference_as_percent_of_the_mean_size": 7.7, "mean_absolute_difference_in_changes_between_members_as_percent_of_their_mean_size": 106.3}, "HSE06 against r²SCAN+rVV10": {"on_each_member's_sign": {"agree": 2, "disagree": 0}, "on_each_pair's_order": {"agree": 1, "disagree": 0}, "mean_difference": 0.2, "mean_absolute_difference_as_percent_of_the_mean_size": 1.6, "mean_absolute_difference_in_changes_between_members_as_percent_of_their_mean_size": 21.6}}}, {"quantity": "the baddeleyite-type phase's energy over the rutile one's, in meV per formula unit", "methods_and_checks": ["DFT in VASP at 0 K, in small ordered cells, from structures that the learned potential PET-MAD proposed. Each functional has its own relaxations, but for HSE06, which is on the r²SCAN+rVV10 structures. Of the checks against measurements that bear on such cells, r²SCAN+rVV10 passed none and missed 1, as the members' records say. A doped cell is one arrangement in one shape of cell, either of which can decide the sign of a change. Every method here puts undoped anatase, brookite and α-PbO₂-type TiO₂ below rutile, though all three are measured to lie above it."], "members": [{"member": "Hf", "note": "As the cell repeats, its added Hf atoms form an endless network of sites under 4.7 Å apart. The baddeleyite-type cell ends in another form in r²SCAN+rVV10 than in the LDA, so their values are for different structures, in which some distances differ by about 0.5 Å or more, even at one volume. The baddeleyite-type cell may be better seen as another phase, since in PBEsol 1 of its Ti's octahedra has twisted into a trigonal prism. The functionals end in different forms of the baddeleyite-type cell, whose framework's bonds number 52 in r²SCAN+rVV10, 55 in PBEsol and 56 in the LDA.", "r²SCAN+rVV10": -82.1, "PBEsol": -92.2, "LDA": -146.2, "HSE06": -31.0}, {"member": "Zr", "note": "As the cell repeats, its added Zr atoms form an endless network of sites under 4.7 Å apart. The baddeleyite-type cell ends in another form in the LDA than in r²SCAN+rVV10 and PBEsol, so their values are for different structures, in which some distances differ by about 0.6 Å or more, even at one volume. The functionals end in different forms of the baddeleyite-type cell, whose framework's bonds number 52 in r²SCAN+rVV10, 52 in PBEsol and 56 in the LDA.", "r²SCAN+rVV10": -117.4, "PBEsol": -114.0, "LDA": -161.5, "HSE06": -67.2}], "agreement": {"margin": 1.5, "all methods": {"on_each_member's_sign": {"agree": 2, "disagree": 0}, "on_each_pair's_order": {"agree": 1, "disagree": 0}}, "PBEsol against r²SCAN+rVV10": {"on_each_member's_sign": {"agree": 2, "disagree": 0}, "on_each_pair's_order": {"agree": 1, "disagree": 0}, "mean_difference": -3.35, "mean_absolute_difference_as_percent_of_the_mean_size": 6.8, "mean_absolute_difference_in_changes_between_members_as_percent_of_their_mean_size": 38.2}, "LDA against r²SCAN+rVV10": {"on_each_member's_sign": {"agree": 2, "disagree": 0}, "on_each_pair's_order": {"agree": 1, "disagree": 0}, "mean_difference": -54.1, "mean_absolute_difference_as_percent_of_the_mean_size": 54.2, "mean_absolute_difference_in_changes_between_members_as_percent_of_their_mean_size": 56.7}, "HSE06 against r²SCAN+rVV10": {"on_each_member's_sign": {"agree": 2, "disagree": 0}, "on_each_pair's_order": {"agree": 1, "disagree": 0}, "mean_difference": 50.6, "mean_absolute_difference_as_percent_of_the_mean_size": 50.8, "mean_absolute_difference_in_changes_between_members_as_percent_of_their_mean_size": 2.5}}}]}